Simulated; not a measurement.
{"formula": "Li2PbGeSe4", "space_group": "I-42m", "property": "effective masses", "method": {"name": "r²SCAN without spin–orbit coupling or phonons, as the bare bands' conductivity masses, averaged over each edge's carriers at 300 K", "program": "The DFT code and BoltzTraP2 26.3.1", "known_error": "Without spin–orbit coupling, masses in compounds of Tl, Pb, Bi, Po or At can be far off, and in our tests on two lead chalcogenides were about four times the measured ones or more."}, "notes": ["A carrier's mass is the harmonic mean over directions.", "The distance to the next band is the least at one k-point, among the states within 0.1 eV of the edge.", "Spin–orbit coupling on its heavy atoms can change the masses markedly.", "Coordinates of k are in the reciprocal axes of the conventional cell.", "The remaining notes are on the crystal's structure and ground state.", "Without spin–orbit coupling, the gap in r²SCAN of a compound of Pb, Bi or Po can be far wider than the real one, as it is in PbTe and Bi₂Te₃.", "With spin–orbit coupling a gap in r²SCAN is usually too narrow, so it needn't be nearer the real one than the gap without."], "values": {"electron_mass_mₑ": 0.42, "electron_masses_by_direction_mₑ": {"in the ab plane": 0.44, "along c": 0.39}, "electron_density_of_states_mass_mₑ": 2.2, "effective_density_of_conduction_states_at_300_K_per_cm3": 8.3e+19, "conduction_bottom_at": "near k = (0.29, 0.29, 0.57)", "distance_to_the_next_conduction_band_eV": 0.14, "hole_mass_mₑ": 0.69, "hole_masses_by_direction_mₑ": {"in the ab plane": 0.56, "along c": 1.3}, "hole_density_of_states_mass_mₑ": 0.72, "effective_density_of_valence_states_at_300_K_per_cm3": 1.5e+19, "valence_top_at": "zone-boundary point k = (0, 0, 1)", "distance_to_the_next_valence_band_eV": 0.23}, "structure": {"cell": {"a": 6.863, "c": 8.152}, "sites": [["Li", "4d", 0, 0.5, 0.25], ["Pb", "2a", 0, 0, 0], ["Ge", "2b", 0, 0, 0.5], ["Se", "8i", 0.1997, 0.1997, 0.3354]], "relaxed_in": "r²SCAN", "starting_structure": "a calculated one, made by putting other elements into a structure from the Materials Project or the Crystallography Open Database and relaxing it with the learned potential PET-OMat"}, "ground_state": {"method": "r²SCAN", "program": "dft", "energy_above_hull_meV_per_atom": 0, "magnetic_order": "none"}, "run_times": {"this_property": ["r²SCAN single point with band energies, 2 runs (8 atoms, 75 k-points): 7 s (bands at 40 k-points) and 9 s (bands at 1 k-point) on 4 vCPUs (Intel Xeon).", "r²SCAN single point with band energies, 5 runs (8 atoms, 75 k-points): from 18 s (bands at 256 k-points) to 28 s (bands at 320 k-points) on 16 vCPUs (Intel Xeon), summing to 1.8 min.", "BoltzTraP2, band interpolation and Boltzmann transport (8 atoms, 5 bands, 718 irreducible k-points): 22 s on 4 vCPUs (Intel Xeon).", "Together these used 31 vCPU-minutes."]}}